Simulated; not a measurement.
{"material": "amorphous Zn₇₆In₂₄ oxide", "family": "amorphous oxide semiconductors", "design": {"base": "Zn", "second": "In", "second_percent": 24, "third": null, "third_percent": 0, "fourth": null, "fourth_percent": 0}, "nominal_atomic_percent": {"In": 11.32, "O": 52.83, "Zn": 35.85}, "method": "The learned potential PET-MAD-S 1.6 cooled 6 melts of about 102 atoms (starting temperature 2500 to 3000 K) at 57 to 170 K/ps, with its pressure corrected to DFT's, to 45% of their starting temperature, and then to 300 K in a few ps. r²SCAN+rVV10 then relaxed each glass's atoms and volume at 0 K. Springs kept the hot anions from pairing. So fast a quench leaves more disorder than a real glass has, and the composition may really crystallise or unmix. VASP then calculated the cells in r²SCAN+rVV10 at one k-point, without spin. A cell counts as relaxed if no force is over 0.15 eV/Å. A learned potential proposes how the ions follow a strain or a field, and directions in which it slides are pinned. That can leave one cell's modulus a fifth too high. The moduli are Voigt's averages, an upper bound. Neighbours are counted within 1.32 times the cation's usual distance to its three nearest anions, and their means are over the cations. The mean bond length averages each kind of bond's median. The formation energy is from the elements' crystals and molecules, whose runs had their own cutoff and k-meshes, with no correction. The electrons' responses are plain r²SCAN's. ε∞ is from our DFT code, by perturbation theory on a 3×3×3 mesh, with the cells as VASP had relaxed them. The ions' part of κ is VASP's, with Born charges from a finite field at one k-point. The spectrum is VASP's, of independent electrons on a 3×3×3 mesh, with the empty bands raised by HSE06's shift. Tauc's line is fitted where α is 30,000 to 200,000 per cm, and no gap is given where it ends well below the cells' lowest transitions. The index is at 633 nm, from our DFT code's ε∞, with that spectrum's dispersion.", "check_against_measurements": {"summary": "Against measurements on dense films and bulk glasses of oxides and oxynitrides, this method's mean error, and its root-mean-square error in a change, were: density 1% low and 5% (45 cases); Young's modulus 18% low and 21% (29 cases); index 1% high and 3% (34 cases); dielectric constant κ 3% low and 37% (76 cases); Tauc gap 13% low and 23% (31 cases, and 1 with no value). Over amorphous materials of all sorts, they were 1% high and 2% for 50 bond lengths, and 1% high and 13% for 53 coordination numbers. No formation energy or thermal conductivity was compared. Those cases had ε∞ from VASP's finite field at one k-point, so the index and κ with our DFT code's ε∞ haven't been compared with measurements.", "properties": {"density": {"bar": "met", "least_change_taken_as_resolved": "12%"}, "Young's modulus": {"bar": "missed, with an error in a change of 21% (23% among films), against a bar of 11% and 64% for predicting no change", "least_change_taken_as_resolved": "26%"}, "refractive index": {"bar": "missed, with an error in a change of 4.1% among films, against a bar of 3.5% and 19% for predicting no change", "least_change_taken_as_resolved": "7%"}, "dielectric constant κ": {"bar": "missed, with an error in a change of 37% (45% among films), against a bar of 15% and 90% for predicting no change", "least_change_taken_as_resolved": "57%"}, "mean bond length": {"bar": "missed, with an error in a change of 2.7% among films, against a bar of 2% and 22% for predicting no change", "least_change_taken_as_resolved": "4%"}, "mean coordination number": {"bar": "missed, with an error in a change of 13% (15% among films), against a bar of 10% and 69% for predicting no change", "least_change_taken_as_resolved": "17%"}}}, "density_g_per_cm3": {"mean": 6.048, "standard_error": 0.015, "cells": 6}, "youngs_modulus_gpa": {"mean": 99.531, "standard_error": 1.692, "cells": 6}, "refractive_index": {"mean": 2.259, "standard_error": 0.018, "cells": 4}, "static_dielectric_constant": {"mean": 13.932, "standard_error": 0.146, "cells": 4}, "mean_coordination": {"mean": 4.433, "standard_error": 0.022, "cells": 6}, "mean_bond_length_angstrom": {"mean": 2.032, "standard_error": 0.002, "cells": 6}, "formation_energy_ev_per_atom": {"mean": -1.6, "standard_error": 0.006, "cells": 6}, "reuss_lower_bound_on_youngs_modulus_gpa": 93.301, "neighbours": {"In": {"O": {"number": 5.3, "median_distance_angstrom": 2.153}}, "O": {"In": {"number": 1.145, "median_distance_angstrom": 2.153}, "Zn": {"number": 2.809, "median_distance_angstrom": 1.983}}, "Zn": {"O": {"number": 4.155, "median_distance_angstrom": 1.983}}}, "notes_on_the_results": {"remarks": ["1 of the 6 melts showed Bragg peaks at first, and ended amorphous only when cooled again, faster.", "HSE06's highest filled and lowest empty levels at Γ, which may be a defect's, lie 2.07, 2.17, 2.01, 2.02 eV apart in the cells. It puts the six levels on each side of the gap 1.22 eV further apart, on average, than r²SCAN does.", "No Tauc gap is given, since the fitted line ends below the cells' lowest transitions.", "The cells' own indices are 2.267, 2.233, 2.306, 2.231, and those cells' mean density is 6.035 g/cm³.", "These cells' mean spectrum absorbs at the index's wavelength (α is about 2,000 cm⁻¹), so that figure is the real part."]}, "run_times": ["r²SCAN response to a field in our DFT code, 4 runs (95 to 104 atoms): 30 to 38 s each on one H100."]}